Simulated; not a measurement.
{"formula": "CdIn2Br4", "space_group": "Pbam", "property": "refractive index and optical absorption", "method": {"name": "r²SCAN+rVV10 by independent particles, moved to HSE06's gap, without excitons, local fields, phonons or spin–orbit coupling", "program": "dft", "known_error": "In our tests on 54 crystals with direct gaps over 1.2 eV, it missed the refractive index measured below the gap by 3% on average, while Abbe numbers were about a quarter too high, and absorption near the edge was often only half the measured."}, "notes": ["The onsets share the error of HSE06's gap. In our tests on 31 oxides and halides of Zn, Cd, Ga, In, Ge, Sn or Sb, HSE06's gap was nearly always narrower than the measured one, by 0.55 eV on average.", "Coordinates of k are in the reciprocal axes of the conventional cell.", "The remaining notes are on the crystal's structure and ground state.", "The gap of a halide in r²SCAN+rVV10 is typically 25 to 35% too narrow, by our tests."], "structure": {"cell": {"a": 8.886, "b": 12.197, "c": 4.123}, "sites": [["Cd", "2a", 0, 0, 0], ["In", "4h", 0.0846, 0.3249, 0.5], ["Br", "4g", 0.1409, 0.801, 0], ["Br", "4h", 0.1871, 0.0761, 0.5]], "relaxed_in": "r²SCAN+rVV10", "starting_structure": "a calculated one from the Alexandria database"}, "values": {"refractive_index_at_long_wavelengths": 2.24, "electronic_permittivity": 5.03, "refractive_index_at_589_nm": 2.41, "refractive_index_at_589_nm_by_polarisation": {"along a": 2.43, "along b": 2.34, "along c": 2.44}, "birefringence_at_long_wavelengths": 0.071, "birefringence_at_589_nm": 0.103, "abbe_number": null, "onset_of_direct_absorption_at_1_per_μm_eV": 2.65, "onset_above_band_gap_eV": 0.15, "onset_of_direct_absorption_at_10_per_μm_eV": 3.57, "direct_absorption_at_589_nm_per_μm": 0, "efficiency_of_an_ideal_solar_cell_0.5_μm_thick_by_direct_absorption_percent": 9.3}, "ground_state": {"method": "r²SCAN+rVV10", "program": "dft", "energy_above_hull_meV_per_atom": 21, "magnetic_order": "none"}, "notes_on_the_results": {"notes": ["Every transition is moved up by 0.41 eV, which makes the least direct gap 2.51 eV, as in HSE06. That is also its band gap.", "The transition across r²SCAN+rVV10's least direct gap, at the zone-boundary point k = (0, 0, 0.5), is forbidden or nearly so: its Kane energy 2|p|²/m is under 0.01 eV. The first transition at that point whose mean Kane energy is 1 eV or more lies 0.11 eV higher.", "Some polarisation reaches 1 per μm at 2.62 eV, and at 3.36 eV all of them do, a spread of 0.74 eV. By axis, it is first reached at 3.13 eV along a, 3.36 eV along b and 2.62 eV along c.", "Up to 10 eV, the mean ε₂, smoothed by 0.1 eV, has peaks of 7.6 at 5.1 eV and 3.6 at 9.2 eV.", "The mean index rises by 0.1844 from 656 to 486 nm, for an Abbe number of 7.6, which doesn't count, since the crystal absorbs at or near those wavelengths.", "Sunlight (AM1.5G) offers 6.1 mA/cm² above the band gap of 2.51 eV, of which a film 500 nm thick on a mirror, with no reflection at its front, absorbs 4.6. With only the radiative loss of a perfect absorber with that gap, a film's efficiency would be 9.3%."]}, "run_times": {"this_property": ["HSE06 single point with band energies (14 atoms, 30 k-points, bands at 3 k-points): 21 s on 16 vCPUs (AMD EPYC).", "r²SCAN+rVV10 single point with independent-particle optics (14 atoms, 40 k-points, 20-point k-mesh for the optics, 152 bands, k·p interpolation between the k-points): 2.6 min on 4 vCPUs (Intel Xeon).", "r²SCAN+rVV10 single point with independent-particle optics (14 atoms, 40 k-points, 1 k-point for the optics, 28 empty bands): 71 s on 4 vCPUs (Intel Xeon).", "Together these used 21 vCPU-minutes."]}}